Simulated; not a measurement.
{"formula": "Sr2CaP4", "space_group": "Fdd2", "property": "Raman spectrum", "method": {"name": "harmonic modes at Γ, from force constants by displacements in r²SCAN+rVV10, and Born charges and Raman tensors by perturbation theory in r²SCAN, with Placzek's formula for a powder's areas at 532 nm and 300 K, off resonance", "program": "The DFT code, with our own scripts for the modes, their symmetries and their areas", "known_error": "In our tests on 40 insulators, half of 110 measured Raman lines were met within 1.4%, and nine in ten within 7%; the line of largest area was the one that is measured strongest in 8 of 10 crystals (whose spectra we took from memory), and no efficiency was set against a measured one."}, "notes": ["Strongest means of largest area. Widths aren't calculated, and a narrow line may stand taller.", "Only a few kinds of bond are examined in naming a mode's motion, so it may also stretch others.", "Polar modes are given at their transverse frequencies, with only the Raman area that is scattered within about 15 cm⁻¹ of those. Their longitudinal and oblique waves scatter at other frequencies, and are left out of the lines, the total and the shares.", "Stability away from Γ wasn't calculated."], "caution": "Some of these results are doubtful; see the notes after them.", "structure": {"cell": {"a": 14.197, "b": 17.255, "c": 5.632}, "sites": [["Sr", "16b", 0.0023, 0.1688, 0], ["Ca", "8a", 0, 0, 0.4885], ["P", "16b", 0.0799, 0.4991, 0.4914], ["P", "16b", 0.0958, 0.1724, 0.5006]], "relaxed_in": "r²SCAN+rVV10", "starting_structure": "a calculated one, made by putting other elements into a structure from the Materials Project or the Crystallography Open Database and relaxing it with the learned potential PET-OMat"}, "values": {"lines_allowed_by_symmetry": 39, "strongest_line_cm-1": 350, "strongest_line_percent_of_area": 18, "strongest_line_efficiency_1e-9_per_cm_per_sr": 2500, "total_efficiency_1e-9_per_cm_per_sr": 14000, "lines": [{"frequency_cm-1": 79, "symmetry": "A2", "area_percent_of_strongest": 2, "kinetic_energy_and_motion": "Sr 73%, P 24%"}, {"frequency_cm-1": 87, "symmetry": "B1", "area_percent_of_strongest": "<1", "kinetic_energy_and_motion": "Ca 82%"}, {"frequency_cm-1": 88, "symmetry": "B2", "area_percent_of_strongest": 1, "kinetic_energy_and_motion": "Ca 61%, Sr 27%"}, {"frequency_cm-1": 100, "symmetry": "B1", "area_percent_of_strongest": 12, "kinetic_energy_and_motion": "Sr 85%"}, {"frequency_cm-1": 103, "symmetry": "B2", "area_percent_of_strongest": 11, "kinetic_energy_and_motion": "Sr 58%, P 31%"}, {"frequency_cm-1": 107, "symmetry": "A1", "area_percent_of_strongest": 7, "kinetic_energy_and_motion": "Sr 92%"}, {"frequency_cm-1": 110, "symmetry": "A2", "area_percent_of_strongest": 2, "kinetic_energy_and_motion": "Sr 82%, P 16%"}, {"frequency_cm-1": 120, "symmetry": "A1", "area_percent_of_strongest": 24, "kinetic_energy_and_motion": "Sr 77%, P 22%"}, {"frequency_cm-1": 123, "symmetry": "B2", "area_percent_of_strongest": 3, "kinetic_energy_and_motion": "Sr 51%, Ca 36%"}, {"frequency_cm-1": 124, "symmetry": "B1", "area_percent_of_strongest": 2, "kinetic_energy_and_motion": "Sr 70%, P 16%"}, {"frequency_cm-1": 137, "symmetry": "A2", "area_percent_of_strongest": "<1", "kinetic_energy_and_motion": "P 36%, Ca 33%, Sr 31%"}, {"frequency_cm-1": 140, "symmetry": "B2", "area_percent_of_strongest": 17, "kinetic_energy_and_motion": "P 71%, Sr 28%"}, {"frequency_cm-1": 142, "symmetry": "A1", "area_percent_of_strongest": 35, "kinetic_energy_and_motion": "Sr 50%, P 32%, Ca 18%"}, {"frequency_cm-1": 146, "symmetry": "B1", "area_percent_of_strongest": 9, "kinetic_energy_and_motion": "P 35%, Sr 33%, Ca 32%"}, {"frequency_cm-1": 160, "symmetry": "A2", "area_percent_of_strongest": "<1", "kinetic_energy_and_motion": "Sr 94%"}, {"frequency_cm-1": 163, "symmetry": "B1", "area_percent_of_strongest": 3, "kinetic_energy_and_motion": "P 82%; turns P₄ groups"}, {"frequency_cm-1": 166, "symmetry": "B2", "area_percent_of_strongest": "<1", "kinetic_energy_and_motion": "P 40%, Sr 35%, Ca 25%"}, {"frequency_cm-1": 190, "symmetry": "B1", "area_percent_of_strongest": 8, "kinetic_energy_and_motion": "P 83%, Sr 15%; shifts P₄ groups"}, {"frequency_cm-1": 192, "symmetry": "A1", "area_percent_of_strongest": 59, "kinetic_energy_and_motion": "P 74%, Ca 20%"}, {"frequency_cm-1": 193, "symmetry": "B2", "area_percent_of_strongest": 14, "kinetic_energy_and_motion": "P 62%, Sr 37%"}, {"frequency_cm-1": 196, "symmetry": "A1", "area_percent_of_strongest": 35, "kinetic_energy_and_motion": "P 84%, Sr 15%"}, {"frequency_cm-1": 205, "symmetry": "A2", "area_percent_of_strongest": 25, "kinetic_energy_and_motion": "P 94%; bends P₄ groups"}, {"frequency_cm-1": 207, "symmetry": "A2", "area_percent_of_strongest": 8, "kinetic_energy_and_motion": "P 61%, Ca 29%"}, {"frequency_cm-1": 211, "symmetry": "B1", "area_percent_of_strongest": 6, "kinetic_energy_and_motion": "P 74%, Ca 17%"}, {"frequency_cm-1": 214, "symmetry": "B2", "area_percent_of_strongest": 3, "kinetic_energy_and_motion": "P 86%; turns P₄ groups"}, {"frequency_cm-1": 228, "symmetry": "A1", "area_percent_of_strongest": 5, "kinetic_energy_and_motion": "P 50%, Ca 45%"}, {"frequency_cm-1": 231, "symmetry": "A2", "area_percent_of_strongest": 2, "kinetic_energy_and_motion": "P 83%"}, {"frequency_cm-1": 235, "symmetry": "B2", "area_percent_of_strongest": 9, "kinetic_energy_and_motion": "P 64%, Ca 30%"}, {"frequency_cm-1": 237, "symmetry": "B1", "area_percent_of_strongest": 3, "kinetic_energy_and_motion": "P 62%, Ca 35%"}, {"frequency_cm-1": 251, "symmetry": "A2", "area_percent_of_strongest": 6, "kinetic_energy_and_motion": "P 85%; bends P₄ groups"}, {"frequency_cm-1": 254, "symmetry": "B1", "area_percent_of_strongest": 26, "kinetic_energy_and_motion": "P 92%; bends P₄ groups"}, {"frequency_cm-1": 258, "symmetry": "A1", "area_percent_of_strongest": 11, "kinetic_energy_and_motion": "P 97%; bends P₄ groups"}, {"frequency_cm-1": 260, "symmetry": "B2", "area_percent_of_strongest": 10, "kinetic_energy_and_motion": "P 85%; bends P₄ groups"}, {"frequency_cm-1": 348, "symmetry": "A2", "area_percent_of_strongest": 11, "kinetic_energy_and_motion": "P 99%; stretches P–P"}, {"frequency_cm-1": 350, "symmetry": "A1", "area_percent_of_strongest": 100, "kinetic_energy_and_motion": "P 98%; stretches P–P"}, {"frequency_cm-1": 394, "symmetry": "B2", "area_percent_of_strongest": 54, "kinetic_energy_and_motion": "P 99%; stretches P–P"}, {"frequency_cm-1": 401, "symmetry": "B1", "area_percent_of_strongest": 8, "kinetic_energy_and_motion": "P 98%; stretches P–P"}, {"frequency_cm-1": 404, "symmetry": "A2", "area_percent_of_strongest": 2, "kinetic_energy_and_motion": "P 99%; stretches P–P"}, {"frequency_cm-1": 407, "symmetry": "A1", "area_percent_of_strongest": 13, "kinetic_energy_and_motion": "P 99%; stretches P–P"}], "optical_modes_by_where_symmetry_allows_them": {"Raman": "10A2", "Raman and infrared": "9A1 + 10B1 + 10B2"}, "mean_electronic_permittivity": 8.52}, "ground_state": {"method": "r²SCAN+rVV10", "program": "dft", "energy_above_hull_meV_per_atom": 14, "magnetic_order": "none"}, "notes_on_the_results": {"notes": ["In the vibration at 350 cm⁻¹, with the largest move of an atom taken as 0.1 Å, the first-order changes of length include 0.00 to +0.19 Å for P–P (2.23 to 2.27 Å long, and changing most at 2.27), −0.01 to +0.06 Å for Ca–P (2.89 to 3.27 Å long, and changing most at 3.02) and −0.08 to +0.06 Å for Sr–P (3.07 to 3.18 Å long, and changing most at 3.18).", "For the three strongest lines, the sites with at least 15% of the kinetic energy are: P1 (95%) in the A1 line at 350 cm⁻¹; P2 (54%), Ca (20%) and P1 (20%) in the A1 line at 192 cm⁻¹; P1 (51%) and P2 (48%) in the B2 line at 394 cm⁻¹. An element's sites are numbered in the structure's order.", "With a least direct gap of only 1.19 eV in r²SCAN+rVV10, the Raman strengths are rough, and in our test a gap of 1.2 eV gave ZnO the wrong strongest line. They grow fast as a gap narrows, so any error in the gap shows in them, and a laser of 2.33 eV that is near the real gap, or above it, gives other strengths, by resonance.", "The remaining notes are on the crystal's structure and ground state.", "At its size, the gap in r²SCAN+rVV10 is typically 20 to 40% too narrow, by our tests, and can be under half the real one."]}, "run_times": {"this_property": ["r²SCAN+rVV10 finite-difference Γ-point phonons with their ground state (14 atoms, 81 k-points): 2.4 min on 16 vCPUs (AMD EPYC).", "r²SCAN DFPT permittivity and Born charges with their ground state (14 atoms, 81 k-points, further k-points of its own for the field's response): 29 s on 16 vCPUs (AMD EPYC).", "r²SCAN DFPT Raman tensors and χ⁽²⁾ with their ground state (14 atoms, 24 k-points, 192-point k-mesh for the density and further k-points of its own for the field's response): 5.2 min on 16 vCPUs (Intel Xeon).", "Together these used 2.2 vCPU-hours."]}}